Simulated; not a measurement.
{"formula": "MgHgO2", "space_group": "R-3m", "property": "point defect", "of": {"defect": "Hg vacancy"}, "method": {"name": "r²SCAN supercell at one k-point, searched from several starting structures in PBEsol, corrected for its size, and set against HSE06's band edges", "program": "VASP 6.6.1, with our DFT code for the band edges and the permittivity, and pydefect 0.10.1 for the correction", "known_error": "This sort of defect wasn't checked systematically, but donors' levels deeper than 0.1 eV were 0.4 eV from measured ones on average, and anion vacancies' 0.6 eV; formation energies were 0.5 eV off for Schottky and Frenkel pairs, nearly all in halides, and a like calculation of neutral oxygen vacancies was 0.8 eV off."}, "notes": ["Charges from +2 to −2 were calculated, in a supercell of 64 atoms whose images lie 9.5 Å apart. There, at one mean-value k-point, away from Γ, VASP relaxed 23 defect structures with PBEsol, and then, with r²SCAN, the best at each charge that the defect held. A relaxation stops, often at its first step in the second functional, once it is predicted to gain under 4 meV more in the first or 8 meV in the second, and that gain is counted. One that runs out of steps may have up to 50 meV left. The size correction (after Kumagai and Oba) uses a static permittivity of 7.3 to 9.9 by axis.", "At a charge of 0 or above, the vacancy's holes can bond the anions around it in many ways. So further starting structures brought those anions together, or moved one towards the empty site. The most promising new structures, if any, were also relaxed in r²SCAN, and count where it finds them clearly lower. A still lower one isn't ruled out.", "The remaining notes are on the crystal's structure and ground state.", "The gap in r²SCAN is typically 20 to 30% too narrow, by our tests.", "With spin–orbit coupling a gap in r²SCAN is usually too narrow, so it needn't be nearer the real one than the gap without."], "caution": "Some of these results are doubtful; see the notes after them.", "values": {"host_band_gap_eV": 3.21, "stable_charges": [2, 1, 0, -1, -2], "transition_levels": [{"charges": "+2/+1", "above_valence_band_eV": 0.35, "below_conduction_band_eV": 2.87}, {"charges": "+1/0", "above_valence_band_eV": 1.81, "below_conduction_band_eV": 1.41}, {"charges": "0/-1", "above_valence_band_eV": 2.42, "below_conduction_band_eV": 0.79}, {"charges": "-1/-2", "above_valence_band_eV": 2.55, "below_conduction_band_eV": 0.66}], "formation_energy_with_fermi_level_at_valence_band_top_eV": {"+2": 0.31, "+1": 0.65, "0": 2.46, "-1": 4.88, "-2": 7.43}, "formation_energy_with_fermi_level_in_mid_gap_eV": 2.26, "growth_for_these_energies": {"chemical_potentials_from_elements_at_0_K_eV": {"Hg": 0.0}, "in_equilibrium_with": ["elemental Hg", "solid MgO from the Materials Project"]}, "unpaired_electrons": {"+2": 2, "+1": 1, "0": 0, "-1": 1, "-2": 0}, "capture_of_a_carrier": {"charge_before": 0, "captures": "hole", "zero_phonon_line_eV": 1.81, "relaxation_energy_eV": null, "mean_phonon_energy_meV": null, "huang_rhys_factor": null, "classical_barrier_to_nonradiative_capture_eV": null, "emission_peak_if_radiative_eV": null, "emission_width_at_300_K_eV": null}}, "structure": {"cell": {"a": 3.199, "c": 18.042}, "sites": [["Mg", "3a", 0, 0, 0], ["Hg", "3b", 0, 0, 0.5], ["O", "6c", 0, 0, 0.3905]], "relaxed_in": "r²SCAN", "starting_structure": "a calculated one, made by putting other elements into a structure from the Materials Project or the Crystallography Open Database and relaxing it with the learned potential PET-OMat"}, "ground_state": {"method": "r²SCAN", "program": "our DFT code", "energy_above_hull_meV_per_atom": 0, "magnetic_order": "none"}, "notes_on_the_results": {"notes": ["Aligned by the mean electrostatic potential, HSE06's valence-band top lies 0.79 eV below r²SCAN's, and its conduction-band bottom 0.02 eV above r²SCAN's, whose gap is 2.40 eV with the supercell's settings. These values leave out spin–orbit coupling, which narrows the ground state's gap by 0.13 eV. Unless it is said below, a deep level stays put while those edges move, so its depth changes by that edge's shift.", "At a charge of −2, its 2 nearest O (at first 1.98 Å away) move about 0.05 Å inwards. At a charge of −1, with one unpaired electron and 87% of the atoms' spin on two O, its 2 nearest O (at first 1.98 Å away) move by under 0.05 Å on average. At a charge of 0, one O atom nearby moves 2.5 Å, into the empty site, and then has 1 O at 1.49 Å. At a charge of +1, with one unpaired electron and 95% of the atoms' spin on two O, one O atom nearby moves 2.5 Å, into the empty site, and then has 1 O at 1.33 Å. At a charge of +2, with two unpaired electrons and 80% of the atoms' spin on two O, one O atom nearby moves 2.5 Å, into the empty site, and then has 1 O at 1.26 Å.", "By these energies the crystal can't form from O₂ at 1000 K and 1 bar (−1.10 eV for O), so the growth that needs the least of that gas is taken, whether or not it is the best.", "At a charge of 0 the defect can capture a hole from the valence-band top, which frees 1.81 eV. The energy that the atoms then give to phonons is uncertain, since before they move the captured carrier may lie partly in a band, so it isn't given, and nor is what follows from it. Any error in HSE06's gap passes into these energies.", "The level (+2/+1) lies inside r²SCAN's own valence band, and would leave the gap if it moved with that edge to HSE06's. The charge −1 is stable by only 0.06 eV, which is within this method's error, so it may not be stable at all. Each charge's spin was chosen at a k-point that splits degenerate levels, and in PBEsol unless another came close there, so a higher one may be the true one. Only the nearest neighbours are listed, so longer bonds may be left out. HSE06 often makes so wide a gap too narrow, by a few tenths of an eV or, in the widest, by over 2 eV, so levels may lie further from one edge or both than is given, and one just inside the true gap may be missed. The edges' error also passes into the formation energies of charged states, and of those with a shallow or localised carrier."]}, "run_times": {"this_property": ["Our DFT code, r²SCAN single point (4 atoms, 196 k-points): 3 s on 4 vCPUs (AMD EPYC 9R45).", "Our DFT code, HSE06 single point with band energies (4 atoms, 196 k-points, bands at 3 k-points): 15 s on 16 vCPUs (Intel Xeon).", "Our DFT code, r²SCAN single point with band energies (4 atoms, 432 k-points, bands at 4 k-points): 4 s on 4 vCPUs (Intel Xeon 6975P-C).", "Our DFT code, r²SCAN DFPT Γ-point phonons, permittivity and Born charges with their ground state (4 atoms, 338 k-points, further k-points of its own for the field's response): 25 s on 4 vCPUs (Intel Xeon 6975P-C).", "pydefect, finite-size charge corrections, 29 runs: 2 to 5 s each on 4 vCPUs (AMD EPYC), summing to 82 s.", "Its runs, timed or not, include those on the perfect crystal, and any on an element, but not those behind its hull of competing phases."]}}